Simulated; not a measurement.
{"formula": "Tm2S3", "space_group": "Ia-3", "property": "the gap in a hybrid whose exact exchange follows the crystal's screening at every distance", "method": {"name": "a range-separated dielectric-dependent hybrid, starting from the crystal as relaxed in r²SCAN", "program": "dft", "run_in": "DD-RSH-CAM", "in_general": "DD-RSH-CAM (Chen et al., 2018, Phys. Rev. Materials 2, 073803) has full exact exchange at short range, and at long range a share 1/ε∞, by r²SCAN. Elements beyond Ni bring spin–orbit coupling, except beside some lanthanides. Zero-point motion is omitted. On 37 semiconductors without O or Cu, at measured cells, its mean error was 0.16 eV, and plain HSE06's 0.22. Many oxides' gaps are 0.5 to 1 eV too wide. The DFT code gives the permittivity, the screening and the levels. Our own scripts fit the range, and find the band edges, taking levels between the k-mesh's points from a like hybrid of shorter range.", "caveats": ["Our PAW files hold the 4f electrons of Tm in the core, as those of a trivalent ion, so its 4f moments and levels are left out unless a method treats that shell by name."]}, "notes": ["The DFT code calculated the crystal as relaxed in r²SCAN, with no atom moved, and made its orbitals self-consistent in the dielectric-dependent hybrid DD-RSH-CAM. Here its share of exact exchange falls from 100% at short range to 18.3% at long range, and the rest is PBE's. The share is half way down when two electrons are 0.38 Å apart.", "The share at long range is the inverse of the electronic permittivity, which by perturbation theory in r²SCAN is 5.45.", "The 4f electrons of Tm are held in the core, so this is the gap between the other bands, and any 4f level inside it is missed. The hybrid's stated error wasn't measured on such crystals.", "The DFT code can't include spin–orbit coupling with that core."], "structure": {"cell": {"a": 12.488}, "sites": [["Tm", "8a", 0, 0, 0], ["Tm", "24d", 0.2981, 0, 0.25], ["S", "48e", 0.0892, 0.1434, 0.6335]], "relaxed_in": "r²SCAN", "starting_structure": "a measured one from the Crystallography Open Database"}, "values": {"band_gap_by_DD-RSH-CAM_in_eV": 3.67, "excess_of_the_least_direct_gap_over_the_band_gap_by_DD-RSH-CAM_in_eV": 0, "electronic_permittivity_by_r²SCAN": 5.45, "inverse_range_of_the_screening_in_Å⁻¹": 1.25}, "notes_on_the_results": {"notes": ["The inverse range, μ = 1.25 Å⁻¹, is fitted to the screening, as calculated at 2170 wavevectors in the random-phase approximation on r²SCAN's bands.", "Band gap in DD-RSH-CAM, without spin–orbit coupling: 3.67 eV, direct, at Γ."]}, "run_times": {"this_calculation": ["r²SCAN DFPT permittivity and Born charges with their ground state (40 atoms, 3×3×3 k-mesh, 4×4×4 k-mesh for the field's response in a reduced basis): 3.6 min on 16 vCPUs (AMD EPYC).", "RPA@r²SCAN dielectric matrix at one q-point with its ground state (40 atoms, 1 k-point, 4,062 empty bands, 100 eV screening cutoff): 4.0 min on 16 vCPUs (AMD EPYC).", "DD-RSH-CAM single point (40 atoms, 3×3×3 k-mesh): 2.8 min on 32 vCPUs (Intel Xeon).", "DD-RSH-CAM's screened stand-in single point with band energies (40 atoms, 3×3×3 k-mesh, bands at 3 k-points): 12 min on 32 vCPUs (Intel Xeon).", "Together these used 9.9 vCPU-hours."]}}